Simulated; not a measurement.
{"material": "amorphous Mg₀.₈Ta₀.₂O₁.₃ on SiGe₃", "family": "amorphous insulators on silicon, germanium and other cubic channels", "design": {"channel": "SiGe3", "host": "Mg", "guest": "Ta", "share": 0.2, "nitrogen": 0}, "what": "one periodic stack of amorphous Mg₀.₈Ta₀.₂O₁.₃ and SiGe₃(001), with two interfaces", "formula": "Mg48Ta12Ge64O94Si24", "method": "A stack is periodic, with two abrupt interfaces on SiGe₃(001), and has no native oxide, interlayer, hydrogen or fixed charge. The insulator has just enough extra anions to take the electrons of the faces' cut bonds. The channel is an unstrained, ordered cell of eight atoms, and not a random alloy. The insulator was melted and quenched between the faces by the learned potential PET-MAD, with every mass set to 25 u, under restraints that keep the channel whole, its back bonds free of anions, the anions apart and the film unpolarised. Then r²SCAN relaxed it for up to about eight steps at one k-point, with the channel's inner planes held, and lined up the two sides by the potentials at their atoms. The insulator's edges are medians over 6 cells of the glass alone, which PET-MAD quenched and r²SCAN relaxed. They are from PBE0 with 1/ε∞ of exact exchange, in one snapshot of PET-MAD's zero-point and 300 K vibrations. The channel's edges are HSE06's at r²SCAN's lattice, with the valence edge raised as spin–orbit coupling raises r²SCAN's. The code is our DFT code, but for the channel's lattice and spin–orbit shift and the glass's ε∞, which are VASP's.", "check_against_measurements": {"summary": "This method failed its check, against internal photoemission from one group on 12 channels and photoemission from seven groups on silicon. Between channels, a change in the insulator's conduction edge over the channel's valence edge was 0.68 eV off (root mean square), where 0.5 was allowed and predicting no change gives 0.70. A change of insulator was 0.69 eV off for electrons, against 0.64, and 0.87 for holes, against 0.92. Without silica, both were about twice as far off as predicting no change. Against internal photoemission, the conduction edges of insulators other than silica lay 0.5 eV too low on silicon, on average, and 0.5 eV too high on germanium. Barriers for holes were 0.7 eV too high on average, and Al₂O₃'s and HfO₂'s on silicon 0.9 to 2.3 eV too high. Nine of the alloy channels weren't compared, SiGe among them. The channel's gap, which the barrier for electrons subtracts, is unchecked, as are the density, the permittivity and the bonds.", "properties": {}}, "caveats": ["The potential feels no long-range field, and it sets where the ions near the interface end up, and so the interface's dipole. Melting eight pairs again in r²SCAN moved their mean barriers by up to 0.7 eV, and the standard errors leave that out.", "A stack has a gap if r²SCAN gives it over 0.3 eV at its one k-point. The others are averaged in, and the mean is unsound if they are the majority.", "By our own rule, a cell is partly crystallised if its cations' strongest Bragg peak is over half a perfect crystal's. Glassy ones have 0.15 to 0.4 of it, and some lie between.", "The hybrid's gaps of these glasses can miss those of real films by about 2 eV either way. Silica's is 9.9 eV against a measured 8.9 (Afanas'ev and Stesmans, 2000)."], "this_stack": {"electron_barrier_ev": 2.345, "hole_barrier_ev": 2.976, "r2scan_gap_at_one_k_point_ev": 1.239}, "mean_of_all_stacks": {"electron_barrier_ev": 2.367, "hole_barrier_ev": 2.953, "percent_with_a_gap": 100.0}, "partly_crystallised": false, "strongest_bragg_peak_of_the_cations": 0.232, "mean_atom_of_the_channel_faces": {"bonds_to_insulator_anions": 2.062, "bonds_to_insulator_cations": 0.375, "bonds_along_the_face": 0.0, "share_with_under_four_bonds": 0.0}, "largest_force_left_ev_angstrom": 0.06, "quench_ps": 15.0, "structure_from_learned_potential": {"lattice_angstrom": [[11.229, 0.0, 0.0], [0.0, 11.229, 0.0], [0.0, 0.0, 31.757]], "sites_fractional": [["Ge", 0.027, 0.0109, 0.4396], ["Ge", 0.2192, 0.2571, 0.4407], ["Ge", 0.9935, 0.4957, 0.4375], ["Ge", 0.2837, 0.7493, 0.4307], ["Ge", 0.4785, 0.9788, 0.4411], ["Ge", 0.7789, 0.2696, 0.4491], ["Ge", 0.5252, 0.5173, 0.4452], ["Ge", 0.7235, 0.7437, 0.4405], ["Ge", 0.3689, 0.1328, 0.4018], ["Ge", 0.3906, 0.6066, 0.3917], ["Ge", 0.87, 0.1197, 0.4007], ["Ge", 0.8683, 0.6322, 0.398], ["Si", 0.1209, 0.3823, 0.3909], ["Si", 0.1392, 0.877, 0.3951], ["Si", 0.6387, 0.3775, 0.4023], ["Si", 0.6224, 0.8811, 0.395], ["Si", 0.2544, 0.0054, 0.3536], ["Si", 0.251, 0.498, 0.3513], ["Si", 0.7502, 0.9999, 0.3544], ["Si", 0.7499, 0.4998, 0.3549], ["Ge", 0.9949, 0.2465, 0.3537], ["Ge", 0.0033, 0.7542, 0.3549], ["Ge", 0.5057, 0.2546, 0.3579], ["Ge", 0.5036, 0.752, 0.3519], ["Ge", 0.1264, 0.1236, 0.3094], ["Ge", 0.3736, 0.3764, 0.3094], ["Ge", 0.1264, 0.6236, 0.3094], ["Ge", 0.3736, 0.8764, 0.3094], ["Ge", 0.6264, 0.1236, 0.3094], ["Ge", 0.8736, 0.3764, 0.3094], ["Ge", 0.6264, 0.6236, 0.3094], ["Ge", 0.8736, 0.8764, 0.3094], ["Ge", 0.0014, 0.9986, 0.2642], ["Ge", 0.2486, 0.2514, 0.2642], ["Ge", 0.0014, 0.4986, 0.2642], ["Ge", 0.2486, 0.7514, 0.2642], ["Ge", 0.5014, 0.9986, 0.2642], ["Ge", 0.7486, 0.2514, 0.2642], ["Ge", 0.5014, 0.4986, 0.2642], ["Ge", 0.7486, 0.7514, 0.2642], ["Ge", 0.3736, 0.1236, 0.22], ["Ge", 0.3736, 0.6236, 0.22], ["Ge", 0.8736, 0.1236, 0.22], ["Ge", 0.8736, 0.6236, 0.22], ["Si", 0.1264, 0.3764, 0.22], ["Si", 0.1264, 0.8764, 0.22], ["Si", 0.6264, 0.3764, 0.22], ["Si", 0.6264, 0.8764, 0.22], ["Si", 0.2486, 0.9986, 0.1768], ["Si", 0.2486, 0.4986, 0.1768], ["Si", 0.7486, 0.9986, 0.1768], ["Si", 0.7486, 0.4986, 0.1768], ["Ge", 0.0014, 0.2514, 0.1768], ["Ge", 0.0014, 0.7514, 0.1768], ["Ge", 0.5014, 0.2514, 0.1768], ["Ge", 0.5014, 0.7514, 0.1768], ["Ge", 0.1264, 0.1236, 0.1326], ["Ge", 0.3736, 0.3764, 0.1326], ["Ge", 0.1264, 0.6236, 0.1326], ["Ge", 0.3736, 0.8764, 0.1326], ["Ge", 0.6264, 0.1236, 0.1326], ["Ge", 0.8736, 0.3764, 0.1326], ["Ge", 0.6264, 0.6236, 0.1326], ["Ge", 0.8736, 0.8764, 0.1326], ["Ge", 0.0067, 0.9993, 0.0865], ["Ge", 0.2469, 0.25, 0.0858], ["Ge", 0.0045, 0.5028, 0.0857], ["Ge", 0.2444, 0.7566, 0.0855], ["Ge", 0.5015, 0.0026, 0.0851], ["Ge", 0.748, 0.2515, 0.0883], ["Ge", 0.5005, 0.5058, 0.089], ["Ge", 0.7502, 0.7506, 0.084], ["Ge", 0.3623, 0.1173, 0.0405], ["Ge", 0.3723, 0.6248, 0.0439], ["Ge", 0.8758, 0.1256, 0.0445], ["Ge", 0.8804, 0.6233, 0.0389], ["Si", 0.1335, 0.386, 0.0402], ["Si", 0.1376, 0.894, 0.0385], ["Si", 0.6353, 0.3915, 0.0481], ["Si", 0.6358, 0.8869, 0.0385], ["Si", 0.2684, 0.9774, 0.9799], ["Si", 0.289, 0.4783, 0.9975], ["Si", 0.7832, 0.9958, 0.9949], ["Si", 0.7646, 0.4829, 0.9978], ["Ge", 0.975, 0.2783, 0.0017], ["Ge", 0.9928, 0.7779, 0.9979], ["Ge", 0.4927, 0.2755, 0.0117], ["Ge", 0.4883, 0.7644, 0.0006], ["O", 0.7801, 0.5463, 0.6385], ["Mg", 0.1597, 0.4513, 0.7585], ["O", 0.5676, 0.5913, 0.6864], ["Mg", 0.8966, 0.7214, 0.8591], ["Mg", 0.5035, 0.4666, 0.5533], ["O", 0.3878, 0.2284, 0.7232], ["O", 0.6541, 0.0862, 0.6316], ["Mg", 0.8952, 0.5187, 0.7779], ["Mg", 0.4676, 0.1081, 0.7576], ["O", 0.6262, 0.6321, 0.4615], ["O", 0.4592, 0.3493, 0.652], ["O", 0.9291, 0.1251, 0.6919], ["O", 0.1866, 0.6118, 0.7922], ["O", 0.8012, 0.9572, 0.5574], ["O", 0.7973, 0.5826, 0.8813], ["Mg", 0.4891, 0.1001, 0.9415], ["Ta", 0.0107, 0.323, 0.5949], ["Mg", 0.7992, 0.1601, 0.6532], ["O", 0.6939, 0.3272, 0.8851], ["O", 0.585, 0.2111, 0.972], ["O", 0.222, 0.2322, 0.8795], ["O", 0.7664, 0.0632, 0.9489], ["Mg", 0.6161, 0.4512, 0.6525], ["Mg", 0.4165, 0.8438, 0.919], ["Mg", 0.6257, 0.9365, 0.8607], ["Mg", 0.3019, 0.9033, 0.7048], ["O", 0.2964, 0.748, 0.891], ["Ta", 0.6778, 0.4854, 0.8593], ["O", 0.4013, 0.8429, 0.4494], ["O", 0.9073, 0.4128, 0.553], ["Mg", 0.6497, 0.5585, 0.7459], ["Ta", 0.1385, 0.832, 0.8945], ["O", 0.0577, 0.7478, 0.5434], ["O", 0.6987, 0.7953, 0.6334], ["O", 0.317, 0.0188, 0.7506], ["O", 0.3068, 0.8225, 0.5615], ["O", 0.0857, 0.9905, 0.5741], ["Ta", 0.3945, 0.9619, 0.5438], ["O", 0.111, 0.6806, 0.6264], ["Mg", 0.8369, 0.8149, 0.763], ["O", 0.699, 0.2962, 0.6741], ["O", 0.3828, 0.8818, 0.9803], ["O", 0.9129, 0.3611, 0.4555], ["Mg", 0.1949, 0.0616, 0.6158], ["O", 0.5074, 0.7159, 0.9467], ["Mg", 0.4338, 0.7116, 0.5819], ["Ta", 0.5578, 0.2208, 0.852], ["O", 0.2335, 0.44, 0.6486], ["O", 0.2959, 0.5157, 0.8641], ["Mg", 0.031, 0.35, 0.5057], ["O", 0.576, 0.3921, 0.7467], ["O", 0.171, 0.3096, 0.7154], ["Mg", 0.3309, 0.3505, 0.8515], ["O", 0.1982, 0.9201, 0.6526], ["O", 0.7262, 0.5121, 0.8045], ["Mg", 0.1388, 0.8309, 0.5921], ["O", 0.2528, 0.5445, 0.9542], ["O", 0.0243, 0.5772, 0.7274], ["Ta", 0.7064, 0.3004, 0.7344], ["Mg", 0.9305, 0.0751, 0.5677], ["Mg", 0.389, 0.5856, 0.9118], ["O", 0.4521, 0.4782, 0.4918], ["O", 0.0259, 0.4198, 0.8003], ["O", 0.841, 0.3615, 0.9781], ["O", 0.7395, 0.2359, 0.4999], ["O", 0.6084, 0.9047, 0.7997], ["O", 0.4403, 0.1447, 0.8189], ["Mg", 0.7436, 0.0824, 0.7895], ["Ta", 0.2271, 0.5623, 0.6113], ["O", 0.7714, 0.8272, 0.4836], ["O", 0.9772, 0.1831, 0.8585], ["Mg", 0.9893, 0.582, 0.5456], ["O", 0.4991, 0.6193, 0.7813], ["O", 0.2158, 0.3452, 0.4864], ["Mg", 0.6243, 0.7533, 0.687], ["O", 0.5186, 0.0054, 0.4953], ["Ta", 0.334, 0.3558, 0.6917], ["Mg", 0.0165, 0.9988, 0.8238], ["Mg", 0.3261, 0.086, 0.8834], ["O", 0.3807, 0.8107, 0.8049], ["Mg", 0.4341, 0.4413, 0.7788], ["Mg", 0.12, 0.5171, 0.8414], ["Mg", 0.3174, 0.6649, 0.831], ["O", 0.336, 0.5522, 0.5621], ["O", 0.4665, 0.8132, 0.7147], ["O", 0.5533, 0.5798, 0.881], ["Mg", 0.1031, 0.5779, 0.9251], ["O", 0.3543, 0.6597, 0.6351], ["O", 0.8663, 0.2151, 0.598], ["Mg", 0.6754, 0.9456, 0.6023], ["Ta", 0.0855, 0.7203, 0.7608], ["Mg", 0.2356, 0.1954, 0.7613], ["Mg", 0.1794, 0.8199, 0.5098], ["Mg", 0.6699, 0.677, 0.9191], ["Mg", 0.761, 0.3104, 0.5564], ["O", 0.1092, 0.8587, 0.7943], ["Mg", 0.3951, 0.6425, 0.6955], ["O", 0.0575, 0.4278, 0.8951], ["O", 0.0397, 0.2134, 0.5429], ["O", 0.3453, 0.4928, 0.7244], ["O", 0.8175, 0.2482, 0.7771], ["O", 0.3935, 0.3836, 0.9854], ["O", 0.3154, 0.0827, 0.9488], ["Mg", 0.2683, 0.5152, 0.5026], ["O", 0.0775, 0.6755, 0.8721], ["O", 0.1209, 0.2162, 0.6239], ["Ta", 0.5199, 0.7857, 0.7724], ["O", 0.8775, 0.8886, 0.9783], ["O", 0.8738, 0.9735, 0.7847], ["O", 0.9813, 0.8941, 0.877], ["O", 0.1133, 0.4663, 0.5752], ["O", 0.4868, 0.9811, 0.8954], ["Mg", 0.731, 0.2461, 0.941], ["O", 0.0508, 0.5238, 0.4881], ["O", 0.6328, 0.1455, 0.7464], ["O", 0.6114, 0.3581, 0.5845], ["O", 0.0173, 0.9486, 0.4905], ["Mg", 0.9088, 0.5069, 0.6839], ["O", 0.3561, 0.0717, 0.5835], ["O", 0.2818, 0.3524, 0.7928], ["Mg", 0.668, 0.9304, 0.5176], ["O", 0.9737, 0.3821, 0.6493], ["O", 0.1751, 0.9118, 0.9456], ["O", 0.1145, 0.1411, 0.4575], ["O", 0.4563, 0.2234, 0.8971], ["Ta", 0.0693, 0.2636, 0.8973], ["O", 0.0244, 0.215, 0.9521], ["O", 0.0381, 0.7262, 0.9476], ["O", 0.2698, 0.9822, 0.504], ["O", 0.6997, 0.5574, 0.9629], ["Mg", 0.8492, 0.9298, 0.9158], ["Mg", 0.5673, 0.2303, 0.626], ["O", 0.9823, 0.8303, 0.7207], ["Mg", 0.1294, 0.0775, 0.52], ["O", 0.7375, 0.8234, 0.8889], ["O", 0.2403, 0.6826, 0.478], ["O", 0.6802, 0.1031, 0.8475], ["O", 0.2098, 0.9619, 0.8614], ["Ta", 0.7282, 0.658, 0.6005], ["Mg", 0.9787, 0.2532, 0.799], ["Mg", 0.0987, 0.7898, 0.6755], ["O", 0.6865, 0.7412, 0.744], ["O", 0.5439, 0.8795, 0.5634], ["O", 0.7993, 0.4577, 0.7282], ["O", 0.5812, 0.6128, 0.5779], ["Mg", 0.0472, 0.2452, 0.6803], ["O", 0.8372, 0.6789, 0.5584], ["O", 0.0809, 0.1184, 0.779], ["Mg", 0.2625, 0.9376, 0.8009], ["Mg", 0.9078, 0.834, 0.5275], ["Mg", 0.9804, 0.0189, 0.7368], ["O", 0.5238, 0.3775, 0.8311], ["O", 0.2159, 0.7504, 0.72], ["O", 0.9272, 0.6926, 0.7956]]}, "structure_after_r2scan": {"lattice_angstrom": [[11.229, 0.0, 0.0], [0.0, 11.229, 0.0], [0.0, 0.0, 31.757]], "sites_fractional": [["Ge", 0.0222, 0.0049, 0.4393], ["Ge", 0.2116, 0.2508, 0.4419], ["Ge", 0.9871, 0.4881, 0.4385], ["Ge", 0.2785, 0.7509, 0.432], ["Ge", 0.4732, 0.9743, 0.4423], ["Ge", 0.7713, 0.2656, 0.4484], ["Ge", 0.5161, 0.5164, 0.4443], ["Ge", 0.7166, 0.737, 0.4405], ["Ge", 0.3662, 0.1305, 0.4036], ["Ge", 0.3834, 0.6087, 0.392], ["Ge", 0.8659, 0.1157, 0.4013], ["Ge", 0.8663, 0.6291, 0.3994], ["Si", 0.1187, 0.3796, 0.3921], ["Si", 0.1374, 0.8766, 0.3949], ["Si", 0.6337, 0.3773, 0.4026], ["Si", 0.6191, 0.8788, 0.3961], ["Si", 0.2538, 0.0051, 0.3536], ["Si", 0.248, 0.4957, 0.3512], ["Si", 0.7472, 0.997, 0.354], ["Si", 0.7483, 0.4984, 0.3549], ["Ge", 0.9928, 0.2442, 0.3539], ["Ge", 0.0016, 0.7517, 0.3549], ["Ge", 0.5031, 0.2525, 0.3579], ["Ge", 0.501, 0.7509, 0.3519], ["Ge", 0.1264, 0.1236, 0.3094], ["Ge", 0.3736, 0.3764, 0.3094], ["Ge", 0.1264, 0.6236, 0.3094], ["Ge", 0.3736, 0.8764, 0.3094], ["Ge", 0.6264, 0.1236, 0.3094], ["Ge", 0.8736, 0.3764, 0.3094], ["Ge", 0.6264, 0.6236, 0.3094], ["Ge", 0.8736, 0.8764, 0.3094], ["Ge", 0.0014, 0.9986, 0.2642], ["Ge", 0.2486, 0.2514, 0.2642], ["Ge", 0.0014, 0.4986, 0.2642], ["Ge", 0.2486, 0.7514, 0.2642], ["Ge", 0.5014, 0.9986, 0.2642], ["Ge", 0.7486, 0.2514, 0.2642], ["Ge", 0.5014, 0.4986, 0.2642], ["Ge", 0.7486, 0.7514, 0.2642], ["Ge", 0.3736, 0.1236, 0.22], ["Ge", 0.3736, 0.6236, 0.22], ["Ge", 0.8736, 0.1236, 0.22], ["Ge", 0.8736, 0.6236, 0.22], ["Si", 0.1264, 0.3764, 0.22], ["Si", 0.1264, 0.8764, 0.22], ["Si", 0.6264, 0.3764, 0.22], ["Si", 0.6264, 0.8764, 0.22], ["Si", 0.2486, 0.9986, 0.1768], ["Si", 0.2486, 0.4986, 0.1768], ["Si", 0.7486, 0.9986, 0.1768], ["Si", 0.7486, 0.4986, 0.1768], ["Ge", 0.0014, 0.2514, 0.1768], ["Ge", 0.0014, 0.7514, 0.1768], ["Ge", 0.5014, 0.2514, 0.1768], ["Ge", 0.5014, 0.7514, 0.1768], ["Ge", 0.1264, 0.1236, 0.1326], ["Ge", 0.3736, 0.3764, 0.1326], ["Ge", 0.1264, 0.6236, 0.1326], ["Ge", 0.3736, 0.8764, 0.1326], ["Ge", 0.6264, 0.1236, 0.1326], ["Ge", 0.8736, 0.3764, 0.1326], ["Ge", 0.6264, 0.6236, 0.1326], ["Ge", 0.8736, 0.8764, 0.1326], ["Ge", 0.0056, 0.9986, 0.0866], ["Ge", 0.2458, 0.2492, 0.0869], ["Ge", 0.0031, 0.5013, 0.0866], ["Ge", 0.2445, 0.7539, 0.0858], ["Ge", 0.5001, 0.0017, 0.0857], ["Ge", 0.7464, 0.2502, 0.0892], ["Ge", 0.4992, 0.5044, 0.0892], ["Ge", 0.7497, 0.7483, 0.085], ["Ge", 0.3525, 0.1093, 0.0421], ["Ge", 0.3668, 0.6186, 0.0434], ["Ge", 0.8671, 0.1184, 0.0452], ["Ge", 0.8715, 0.6132, 0.04], ["Si", 0.1253, 0.3785, 0.041], ["Si", 0.1291, 0.8837, 0.0381], ["Si", 0.6257, 0.3805, 0.0483], ["Si", 0.6309, 0.8788, 0.0394], ["Si", 0.2559, 0.9554, 0.9815], ["Si", 0.2792, 0.4683, 0.9984], ["Si", 0.7769, 0.9836, 0.9962], ["Si", 0.7541, 0.4716, 0.9995], ["Ge", 0.9655, 0.2676, 0.0029], ["Ge", 0.9834, 0.7642, 0.9991], ["Ge", 0.4826, 0.2625, 0.0126], ["Ge", 0.4832, 0.7588, 0.0012], ["O", 0.7548, 0.5231, 0.6383], ["Mg", 0.1284, 0.4223, 0.7586], ["O", 0.5392, 0.551, 0.685], ["Mg", 0.8709, 0.6964, 0.8601], ["Mg", 0.4782, 0.4519, 0.5505], ["O", 0.3578, 0.2076, 0.7252], ["O", 0.6207, 0.0705, 0.6243], ["Mg", 0.8666, 0.4921, 0.7793], ["Mg", 0.4378, 0.0867, 0.7586], ["O", 0.6174, 0.6288, 0.4625], ["O", 0.4164, 0.3048, 0.6478], ["O", 0.8883, 0.1019, 0.6907], ["O", 0.1593, 0.5827, 0.7913], ["O", 0.7898, 0.9412, 0.5593], ["O", 0.7683, 0.558, 0.8817], ["Mg", 0.4618, 0.0714, 0.9458], ["Ta", 0.9888, 0.3108, 0.5956], ["Mg", 0.7612, 0.1435, 0.6491], ["O", 0.6682, 0.3036, 0.8862], ["O", 0.567, 0.1886, 0.9728], ["O", 0.1986, 0.2054, 0.8795], ["O", 0.7559, 0.048, 0.9503], ["Mg", 0.5803, 0.4074, 0.6488], ["Mg", 0.3784, 0.8197, 0.9211], ["Mg", 0.5968, 0.907, 0.8633], ["Mg", 0.2809, 0.8757, 0.7056], ["O", 0.2773, 0.7148, 0.8861], ["Ta", 0.6481, 0.4611, 0.8598], ["O", 0.398, 0.8385, 0.453], ["O", 0.8856, 0.4007, 0.5545], ["Mg", 0.6214, 0.5216, 0.7456], ["Ta", 0.1221, 0.8005, 0.8939], ["O", 0.044, 0.737, 0.5445], ["O", 0.6736, 0.7695, 0.6338], ["O", 0.2895, 0.9933, 0.7515], ["O", 0.294, 0.8198, 0.5628], ["O", 0.0766, 0.9808, 0.5735], ["Ta", 0.3867, 0.9548, 0.5443], ["O", 0.0907, 0.671, 0.6265], ["Mg", 0.8058, 0.7845, 0.7637], ["O", 0.6742, 0.2734, 0.6753], ["O", 0.3912, 0.8901, 0.9847], ["O", 0.9067, 0.3545, 0.4566], ["Mg", 0.1812, 0.0507, 0.6166], ["O", 0.4883, 0.7053, 0.9481], ["Mg", 0.4149, 0.6969, 0.5796], ["Ta", 0.5322, 0.1939, 0.8541], ["O", 0.208, 0.4395, 0.6512], ["O", 0.2688, 0.4852, 0.8629], ["Mg", 0.0205, 0.3402, 0.5069], ["O", 0.5525, 0.3564, 0.7491], ["O", 0.1379, 0.28, 0.7144], ["Mg", 0.3038, 0.3212, 0.8499], ["O", 0.1773, 0.9065, 0.6535], ["O", 0.6972, 0.4861, 0.8053], ["Mg", 0.1265, 0.8209, 0.593], ["O", 0.2353, 0.5273, 0.9546], ["O", 0.9934, 0.5498, 0.7291], ["Ta", 0.6824, 0.2665, 0.7348], ["Mg", 0.9172, 0.0618, 0.5682], ["Mg", 0.3607, 0.5592, 0.9086], ["O", 0.4356, 0.4756, 0.4896], ["O", 0.997, 0.3924, 0.8021], ["O", 0.8312, 0.3511, 0.98], ["O", 0.7284, 0.2276, 0.4986], ["O", 0.587, 0.8604, 0.8031], ["O", 0.4127, 0.1203, 0.8208], ["Mg", 0.7151, 0.0528, 0.7915], ["Ta", 0.2054, 0.5533, 0.6109], ["O", 0.7641, 0.8182, 0.4845], ["O", 0.9498, 0.1614, 0.8616], ["Mg", 0.9719, 0.5708, 0.5467], ["O", 0.4679, 0.5853, 0.7825], ["O", 0.2061, 0.335, 0.4885], ["Mg", 0.5954, 0.7142, 0.6858], ["O", 0.5112, 0.0019, 0.4971], ["Ta", 0.2973, 0.3237, 0.6896], ["Mg", 0.9898, 0.9642, 0.8227], ["Mg", 0.3043, 0.0602, 0.8842], ["O", 0.3541, 0.7812, 0.802], ["Mg", 0.4052, 0.4004, 0.7766], ["Mg", 0.0942, 0.491, 0.8418], ["Mg", 0.3013, 0.628, 0.8263], ["O", 0.3128, 0.5423, 0.5607], ["O", 0.4412, 0.7793, 0.7146], ["O", 0.5261, 0.5573, 0.8827], ["Mg", 0.08, 0.5529, 0.9267], ["O", 0.3358, 0.6477, 0.6338], ["O", 0.8453, 0.1997, 0.5973], ["Mg", 0.6586, 0.9219, 0.6025], ["Ta", 0.0575, 0.6927, 0.7607], ["Mg", 0.203, 0.1656, 0.761], ["Mg", 0.1585, 0.8201, 0.5098], ["Mg", 0.6458, 0.6563, 0.9195], ["Mg", 0.7379, 0.295, 0.5563], ["O", 0.084, 0.8264, 0.7971], ["Mg", 0.3698, 0.607, 0.6935], ["O", 0.0351, 0.4038, 0.897], ["O", 0.0239, 0.2029, 0.5439], ["O", 0.3207, 0.458, 0.7233], ["O", 0.7918, 0.2144, 0.7783], ["O", 0.384, 0.3735, 0.9872], ["O", 0.2824, 0.0672, 0.9509], ["Mg", 0.2486, 0.5135, 0.5006], ["O", 0.0521, 0.6477, 0.8737], ["O", 0.1016, 0.2019, 0.6257], ["Ta", 0.4963, 0.7505, 0.7724], ["O", 0.8709, 0.8771, 0.9797], ["O", 0.8436, 0.9428, 0.7857], ["O", 0.9643, 0.8699, 0.8789], ["O", 0.0917, 0.4517, 0.5766], ["O", 0.4573, 0.9541, 0.8978], ["Mg", 0.7122, 0.2263, 0.9415], ["O", 0.0436, 0.5149, 0.49], ["O", 0.6053, 0.112, 0.7475], ["O", 0.578, 0.3347, 0.5823], ["O", 0.0123, 0.9383, 0.4901], ["Mg", 0.8765, 0.4816, 0.6853], ["O", 0.361, 0.0704, 0.5852], ["O", 0.2491, 0.3218, 0.7924], ["Mg", 0.6585, 0.9186, 0.5178], ["O", 0.9471, 0.362, 0.6503], ["O", 0.1981, 0.861, 0.9449], ["O", 0.1052, 0.1361, 0.4585], ["O", 0.4353, 0.1934, 0.9001], ["Ta", 0.048, 0.2399, 0.8985], ["O", 0.011, 0.1964, 0.9547], ["O", 0.025, 0.7096, 0.9486], ["O", 0.2621, 0.9814, 0.5058], ["O", 0.6881, 0.5476, 0.9653], ["Mg", 0.8307, 0.9111, 0.916], ["Mg", 0.5011, 0.187, 0.6107], ["O", 0.9535, 0.8065, 0.7218], ["Mg", 0.118, 0.0726, 0.5201], ["O", 0.7181, 0.8016, 0.8914], ["O", 0.2257, 0.6846, 0.4783], ["O", 0.6518, 0.0733, 0.8495], ["O", 0.1898, 0.9347, 0.8624], ["Ta", 0.7063, 0.6343, 0.6], ["Mg", 0.95, 0.2254, 0.8016], ["Mg", 0.0713, 0.7779, 0.6759], ["O", 0.6594, 0.7038, 0.7428], ["O", 0.5304, 0.8608, 0.5616], ["O", 0.7741, 0.4261, 0.7305], ["O", 0.5599, 0.5927, 0.5762], ["Mg", 0.0107, 0.219, 0.6798], ["O", 0.8207, 0.6647, 0.5602], ["O", 0.0483, 0.0897, 0.7792], ["Mg", 0.2373, 0.9073, 0.8013], ["Mg", 0.8938, 0.8197, 0.5289], ["Mg", 0.9415, 0.997, 0.7365], ["O", 0.4927, 0.3507, 0.833], ["O", 0.1848, 0.7284, 0.7199], ["O", 0.8993, 0.6663, 0.7968]]}, "definitions": "The barrier for holes is the channel's valence edge less the insulator's, and that for electrons is the insulator's conduction edge less the channel's. By our own rule, the glass's valence edge passes over one filled level for every 20 anions, which in oxides usually puts it 0.2 to 0.7 eV under the highest, and with nitrogen can put it further. Its conduction edge passes over up to as many empty levels that are spread over fewer than ten atoms.", "run_times": ["r²SCAN and HSE06 on the channel's crystal in our DFT code (8 atoms): 227 s on 16 vCPUs (AMD EPYC).", "melt, quench and vibrations of the glass with PET-MAD, 6 runs (115 atoms): 1,229 to 3,295 s each on 4 vCPUs (AMD EPYC, Intel Xeon).", "r²SCAN relaxation of the glass in our DFT code, 6 runs (115 atoms): 214 to 335 s each on 16 vCPUs (AMD EPYC, Intel Xeon).", "levels of the glass in our DFT code, once with HSE06 and twice with dielectric-dependent PBE0, 6 runs (115 atoms): 270 to 458 s each on 16 vCPUs (AMD EPYC, Intel Xeon).", "melt and quench of the insulator on the channel with PET-MAD, 10 runs (242 atoms): 1,206 to 2,637 s each on 16 vCPUs (AMD EPYC).", "r²SCAN relaxation of the stack in our DFT code, 10 runs (242 atoms): 223 to 637 s each on 16 vCPUs (AMD EPYC, Intel Xeon)."]}